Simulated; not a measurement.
{"formula": "K3HoV2O8", "space_group": "P-3m1", "property": "Seebeck coefficient against doping and temperature", "of": {"carriers": "holes"}, "method": {"name": "Boltzmann equation at a constant relaxation time, on HSE06's bands without spin–orbit coupling, as our own script fitted them to its levels and r²SCAN's", "program": "Our DFT code and BoltzTraP2 26.3.1", "known_error": "In our only tests with gaps over 1 eV in r²SCAN, on three oxides and TiCoSb, whose gaps reach 2.2 eV, it fell short of all 14 measured coefficients, typically by a third. Those tests were with spin–orbit coupling."}, "notes": ["BoltzTraP2 interpolated the bands from 123 k-points that symmetry leaves distinct, and misses further points near the edges by about 2 meV.", "Each mass is that of one parabolic band with as many holes and the same conductivity or Seebeck coefficient.", "The values without an axis are for grains of all orientations side by side.", "While one sign of carrier conducts, the coefficient depends on how the relaxation time changes with energy, and not on its length. The second set of values has scattering in proportion to the density of states, which in doped crystals missed measurements by more, nearly always falling short, and sometimes had the wrong sign.", "Doping only moves the Fermi level in the static crystal's bands, which is crude at 10²¹ per cm³. Phonon drag and polarons are left out, and whether the crystal can be so doped or so heated isn't calculated.", "The remaining notes are on the crystal's structure and ground state.", "Ho is calculated as trivalent, with its 4f electrons held in the core, so their moment and levels are left out. Its PAW file is pslibrary's, regenerated with an added f projector that was set by agreement with VASP.", "The gap in r²SCAN is usually too narrow, but the 4f levels that are left out, above all Pr's and Tb's, can really lie inside a wide gap, and make the real one narrower still."], "caution": "Some of these results are doubtful; see the notes after them.", "structure": {"cell": {"a": 5.902, "c": 7.51}, "sites": [["K", "1a", 0, 0, 0], ["K", "2d", "1/3", "2/3", 0.3182], ["Ho", "1b", 0, 0, 0.5], ["V", "2d", "1/3", "2/3", 0.7599], ["O", "2d", "1/3", "2/3", 0.9789], ["O", "6i", 0.1746, 0.8254, 0.6779]], "relaxed_in": "r²SCAN", "starting_structure": "a calculated one from the Open Quantum Materials Database"}, "values": {"net_doping_per_cm3": [1e+18, 1e+19, 1e+20, 1e+21], "seebeck_coefficient_microvolt_per_K": {"300 K": [760, 562, 364, 172], "600 K": [821, 623, 425, 227], "900 K": [854, 655, 457, 259]}, "seebeck_coefficient_with_scattering_by_density_of_states_microvolt_per_K": {"300 K": [708, 510, 314, 135], "600 K": [792, 594, 396, 203], "900 K": [836, 638, 439, 243]}, "seebeck_coefficient_by_axis_microvolt_per_K": {"a": {"300 K": [763, 565, 367, 176], "600 K": [826, 628, 430, 232], "900 K": [859, 661, 462, 264]}, "c": {"300 K": [753, 555, 357, 165], "600 K": [809, 610, 412, 213], "900 K": [839, 640, 442, 243]}}, "conductivity_over_relaxation_time_1e18_per_ohm_m_s": {"300 K": [0.0091, 0.091, 0.9, 8.5], "600 K": [0.0068, 0.068, 0.68, 6.4], "900 K": [0.0054, 0.054, 0.53, 5.1]}, "conductivity_over_relaxation_time_by_axis_1e18_per_ohm_m_s": {"a": {"300 K": [0.0095, 0.095, 0.95, 9.0], "600 K": [0.0074, 0.074, 0.74, 7.0], "900 K": [0.006, 0.059, 0.59, 5.7]}, "c": {"300 K": [0.0083, 0.082, 0.82, 7.5], "600 K": [0.0057, 0.057, 0.57, 5.3], "900 K": [0.0042, 0.042, 0.42, 3.9]}}, "fermi_level_below_the_valence_band_top_eV": {"300 K": [-0.17, -0.11, -0.05, 0.02], "600 K": [-0.39, -0.27, -0.15, -0.03], "900 K": [-0.63, -0.45, -0.28, -0.09]}, "conductivity_mass_in_electron_masses": {"300 K": [3.1, 3.1, 3.1, 3.3], "600 K": [4.1, 4.1, 4.1, 4.4], "900 K": [5.2, 5.2, 5.3, 5.5]}, "seebeck_mass_in_electron_masses": {"300 K": [7.9, 7.9, 7.9, 7.5], "600 K": [6.3, 6.3, 6.3, 6.0], "900 K": [5.4, 5.4, 5.4, 5.2]}, "highest_power_factor_over_relaxation_time_1e10_W_per_m_K2_s": {"300 K": 25, "600 K": 33, "900 K": 34}, "doping_at_that_power_factor_per_cm3": {"300 K": 1e+21, "600 K": 1e+21, "900 K": 1e+21}, "seebeck_coefficient_at_that_power_factor_microvolt_per_K": {"300 K": 175, "600 K": 227, "900 K": 259}, "gap_of_these_bands_eV": 4.98}, "ground_state": {"method": "r²SCAN", "program": "our DFT code", "energy_above_hull_meV_per_atom": 0, "magnetic_order_without_4f_moments": "none"}, "notes_on_the_results": {"notes": ["The bands are r²SCAN's, corrected by a fit to HSE06's own levels at 54 k-points. Near the edges the fit misses a point that is left out of it by about 5 meV, on average.", "The bands have a gap of 4.98 eV, against a gap of 3.80 eV in r²SCAN. The 4f electrons of Ho are held in the core. That leaves out their moments, which would scatter the carriers, and their levels, which may lie in the gap and trap them.", "Within 0.3 eV of their top, the valence bands have maxima at M (3 valleys), at A (one valley, 0.07 eV lower), at A (one valley, 0.12 eV lower) and at Γ (one valley, shared by 2 bands, 0.21 eV lower). Valleys with a barrier of under 15 meV between them count as one.", "These bands leave out spin–orbit coupling, which our DFT code can't give with the PAW files that we made to hold 4f in the core. It would change the coefficient wherever it splits or moves a band's edge. In VASP's r²SCAN, the bands have a gap of 3.77 eV with it, and a gap of 3.79 eV without.", "The highest power factor is sought among the dopings of 10¹⁷ to 10²¹ per cm³ that give the coefficient the carriers' own sign, and leave the Fermi level within 0.5 eV of the gap. At 600 and 900 K it is still rising at one of those limits."]}, "run_times": {"this_property": ["Our DFT code, r²SCAN single point with band energies, 3 runs (14 atoms, 48 k-points): from 15 s (bands at 7 k-points) to 22 s (bands at 23 k-points) on 4 vCPUs (Intel Xeon), summing to 59 s.", "Our DFT code, r²SCAN single point with band energies (14 atoms, 48 k-points, bands at 109 k-points): 7 s on 16 vCPUs (AMD EPYC).", "Gaussian-process model of a hybrid's correction to the bands, 3 runs: 2 s each on 4 vCPUs (AMD EPYC), summing to 6 s.", "Our DFT code, HSE06 single point with band energies, 2 runs (14 atoms, 36 k-points, light settings): 2.8 min (bands at 20 k-points) and 6.9 min (bands at 27 k-points) on 16 vCPUs.", "BoltzTraP2, band interpolation and Boltzmann transport (14 atoms, 11 bands, 123 irreducible k-points): 6 s on 4 vCPUs (AMD EPYC).", "BoltzTraP2, band interpolation and search for valleys (14 atoms, 11 bands, 123 irreducible k-points): 3 s on 4 vCPUs (AMD EPYC).", "Together these used 2.7 vCPU-hours."]}}